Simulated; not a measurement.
{"formula": "K2NiWO2(PO4)2", "space_group": "P4_12_12", "property": "effective masses", "method": {"name": "r²SCAN+U without spin–orbit coupling or phonons, as the bare bands' conductivity masses, averaged over each edge's carriers at 300 K", "program": "The DFT code and BoltzTraP2 26.3.1"}, "notes": ["A carrier's mass is the harmonic mean over directions.", "The distance to the next band is the least at one k-point, among the states within 0.1 eV of the edge.", "A density-of-states mass is that of one band with both spins which would hold as many carriers.", "Spin–orbit coupling on its heavy atoms can change the masses markedly.", "The moments are held in their order, which a real crystal may have lost at 300 K. Another order, even of nearly the same energy, can halve or double a heavy mass.", "These masses can depend strongly on the U, and with the same U two codes differed by a quarter in one of our tests. Real carriers in such a crystal may hop as small polarons, which are left out.", "The remaining notes are on the crystal's structure and ground state.", "In our tests on oxides of divalent Mn or Ni, the gap in r²SCAN with a U was mostly too narrow, by up to 1.8 eV.", "r²SCAN+U can choose the wrong magnetic order, or give one to a crystal that really has none."], "caution": "Some of these results are doubtful; see the notes after them.", "structure": {"cell": {"a": 9.177, "c": 10.706}, "sites": [["K", "8b", -0.0016, 0.2854, 0.2123], ["Ni", "4a", 0.8632, 0.8632, 0], ["W", "4a", 0.3906, 0.3906, 0], ["P", "8b", 0.1699, 0.6782, 0.0027], ["O", "8b", 0.0082, 0.0442, 0.6319], ["O", "8b", 0.0067, 0.6834, 0.9834], ["O", "8b", 0.0161, 0.2811, 0.778], ["O", "8b", 0.2189, 0.7623, 0.1212], ["O", "8b", 0.2393, 0.2466, 0.6413]], "relaxed_in": "r²SCAN+U (U = 2.4 eV on Ni and 3 eV on W)", "starting_structure": "a measured one from the Crystallography Open Database"}, "values": {"electron_mass_mₑ": 7.6, "electron_masses_by_direction_mₑ": {"in the ab plane": 8.5, "along c": 6.4}, "electron_density_of_states_mass_mₑ": 3.8, "effective_density_of_conduction_states_at_300_K_per_cm3": 1.9e+20, "conduction_bottom_at": "Γ", "distance_to_the_next_conduction_band_of_its_spin_eV": 0.0, "distance_to_the_conduction_bottom_of_the_other_spin_eV": 0.11, "hole_mass_mₑ": 6.9, "hole_masses_by_direction_mₑ": {"in the ab plane": 21, "along c": 2.9}, "hole_density_of_states_mass_mₑ": 6.9, "effective_density_of_valence_states_at_300_K_per_cm3": 4.6e+20, "valence_top_at": "M", "distance_to_the_next_valence_band_of_its_spin_eV": 0.0, "distance_to_the_valence_top_of_the_other_spin_eV": 0.07}, "ground_state": {"method": "r²SCAN+U", "program": "dft", "energy_above_hull_meV_per_atom": 0, "magnetic_order": "ferromagnetic", "kind_of_order_is_decided_in_this_method": false}, "notes_on_the_results": {"notes": ["Two bands of one spin meet at the valence top, to within 5 meV.", "HSE06 puts the valence top at X, so the holes' masses may differ from these.", "The remaining notes are on the crystal's structure and ground state.", "The magnetic order is undecided, since the lowest states are too close to rank with confidence."], "on_the_method": {"known_error": "We have no test on magnets or on bands as narrow as its electrons' and holes', whose masses depend strongly on the functional and the U, and whose real carriers often hop as small polarons."}}, "run_times": {"this_property": ["r²SCAN+U single point with band energies, 7 runs (64 atoms, 54 k-points, spin-polarised): from 83 s (bands at 15 k-points) to 13 min (bands at 160 k-points) on 16 vCPUs (AMD EPYC), summing to 54 min.", "BoltzTraP2, band interpolation and Boltzmann transport (64 atoms, 42 bands, 157 irreducible k-points): 9 s on 4 vCPUs (AMD EPYC).", "Together these used 14 vCPU-hours."]}}